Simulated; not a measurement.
{"formula": "Mo13O33", "space_group": "P1", "property": "relaxed structure and formation energy", "method": {"name": "r²SCAN+U (U = 2.7 eV on Mo)", "program": "dft", "known_error": "On oxides and halides with a U in our tests, it missed measured formation enthalpies by 0.03 eV per atom and volumes by 1% on average. Its competing phases and elements may have used any of our builds. Put on one zero, their energies agreed within 0.13 meV per atom in nine of ten, but about one magnetic run in fifty ended in another state."}, "notes": ["DFT took every step of the relaxation. No distortion of lower symmetry was looked for, except any that an order of spins or orbitals brings, so the crystal may be unstable against one.", "The hull is built from a list of measured and predicted phases of these elements, in the same method. Most of those were relaxed by a learned potential and then loosely by DFT, which in a few left the potential's cell as it was.", "The energies of the metals with a U, and of O₂, F₂ and Cl₂, each have a shift that is fitted to measured formation enthalpies.", "A label such as Mo1 counts that element's sites, in the structure's order.", "The formation energy is relative to Mo's fitted energy and O₂'s fitted energy.", "The gap in r²SCAN+U may be too narrow, but a U on Mo or W can also open a gap in a crystal that is really a metal.", "r²SCAN+U can choose the wrong magnetic order, or give one to a crystal that really has none.", "With a U, an order of the d orbitals can distort a crystal far more than it really does."], "caution": "Some of these results are doubtful; see the notes after them.", "structure": {"cell": {"a": 7.609, "b": 12.477, "c": 15.775, "alpha": 84.64, "beta": 111.19, "gamma": 117.24}, "sites": [["Mo", "1a", 0, 0, 0], ["Mo", "1a", 0.049, 0.1555, 0.5811], ["Mo", "1a", 0.0777, 0.7705, 0.6694], ["Mo", "1a", 0.1035, 0.8972, 0.239], ["Mo", "1a", 0.1956, 0.6756, 0.9153], ["Mo", "1a", 0.2164, 0.4311, 0.8548], ["Mo", "1a", 0.23, 0.8201, 0.4887], ["Mo", "1a", 0.3141, 0.5885, 0.1566], ["Mo", "1a", 0.3166, 0.332, 0.0934], ["Mo", "1a", 0.3909, 0.0976, 0.76], ["Mo", "1a", 0.4196, 0.4919, 0.3953], ["Mo", "1a", 0.4383, 0.2461, 0.336], ["Mo", "1a", 0.4419, 0.4628, 0.6248], ["Mo", "1a", 0.5261, 0.0214, 0.0138], ["Mo", "1a", 0.5421, 0.1481, 0.5799], ["Mo", "1a", 0.5741, 0.7699, 0.6684], ["Mo", "1a", 0.6292, 0.9211, 0.2492], ["Mo", "1a", 0.6898, 0.6699, 0.9131], ["Mo", "1a", 0.7191, 0.432, 0.854], ["Mo", "1a", 0.7397, 0.8278, 0.494], ["Mo", "1a", 0.7893, 0.5686, 0.1516], ["Mo", "1a", 0.8395, 0.3496, 0.0969], ["Mo", "1a", 0.8887, 0.0964, 0.7578], ["Mo", "1a", 0.9155, 0.4893, 0.3951], ["Mo", "1a", 0.9391, 0.4615, 0.6248], ["Mo", "1a", 0.9432, 0.252, 0.3356], ["O", "1a", 0.0087, 0.4792, 0.8617], ["O", "1a", 0.0139, 0.2109, 0.4739], ["O", "1a", 0.0201, 0.5331, 0.1433], ["O", "1a", 0.0603, 0.9529, 0.1278], ["O", "1a", 0.0605, 0.6385, 0.4425], ["O", "1a", 0.0651, 0.2836, 0.8035], ["O", "1a", 0.1196, 0.7156, 0.7769], ["O", "1a", 0.1239, 0.3789, 0.104], ["O", "1a", 0.1244, 0.44, 0.3888], ["O", "1a", 0.128, 0.1188, 0.7206], ["O", "1a", 0.1658, 0.4954, 0.7247], ["O", "1a", 0.1738, 0.8585, 0.3732], ["O", "1a", 0.176, 0.181, 0.0507], ["O", "1a", 0.229, 0.9356, 0.709], ["O", "1a", 0.2308, 0.334, 0.6422], ["O", "1a", 0.2401, 0.2964, 0.3518], ["O", "1a", 0.2427, 0.62, 0.0345], ["O", "1a", 0.2624, 0.0012, 0.9966], ["O", "1a", 0.2794, 0.391, 0.9761], ["O", "1a", 0.2984, 0.0948, 0.3012], ["O", "1a", 0.3014, 0.7731, 0.6324], ["O", "1a", 0.3317, 0.1542, 0.6148], ["O", "1a", 0.3365, 0.8266, 0.9514], ["O", "1a", 0.3546, 0.5295, 0.2734], ["O", "1a", 0.3728, 0.9143, 0.2568], ["O", "1a", 0.3907, 0.3007, 0.2156], ["O", "1a", 0.3921, 0.6249, 0.8974], ["O", "1a", 0.3954, 0.5907, 0.6078], ["O", "1a", 0.3985, 0.9946, 0.5385], ["O", "1a", 0.4533, 0.069, 0.873], ["O", "1a", 0.455, 0.7395, 0.199], ["O", "1a", 0.467, 0.4277, 0.5251], ["O", "1a", 0.4967, 0.8064, 0.5262], ["O", "1a", 0.5047, 0.5389, 0.1447], ["O", "1a", 0.51, 0.4833, 0.861], ["O", "1a", 0.5131, 0.2107, 0.4737], ["O", "1a", 0.5631, 0.6394, 0.4454], ["O", "1a", 0.5644, 0.2848, 0.802], ["O", "1a", 0.575, 0.9677, 0.1305], ["O", "1a", 0.6129, 0.3886, 0.106], ["O", "1a", 0.6215, 0.7154, 0.776], ["O", "1a", 0.6247, 0.4429, 0.3882], ["O", "1a", 0.6256, 0.1155, 0.7224], ["O", "1a", 0.6698, 0.4979, 0.724], ["O", "1a", 0.6729, 0.1819, 0.0527], ["O", "1a", 0.6824, 0.863, 0.3807], ["O", "1a", 0.727, 0.3321, 0.6405], ["O", "1a", 0.7292, 0.9356, 0.7061], ["O", "1a", 0.7367, 0.0049, 0.9962], ["O", "1a", 0.7375, 0.2968, 0.3526], ["O", "1a", 0.7406, 0.6167, 0.0341], ["O", "1a", 0.7804, 0.3946, 0.9761], ["O", "1a", 0.7999, 0.7727, 0.6293], ["O", "1a", 0.8006, 0.0967, 0.3014], ["O", "1a", 0.8192, 0.1544, 0.6167], ["O", "1a", 0.8298, 0.8245, 0.9489], ["O", "1a", 0.8512, 0.5261, 0.2712], ["O", "1a", 0.8848, 0.9133, 0.257], ["O", "1a", 0.893, 0.3053, 0.2168], ["O", "1a", 0.8963, 0.6258, 0.8971], ["O", "1a", 0.8966, 0.9908, 0.5432], ["O", "1a", 0.8977, 0.5911, 0.6079], ["O", "1a", 0.948, 0.06, 0.8701], ["O", "1a", 0.9563, 0.7391, 0.1994], ["O", "1a", 0.9662, 0.4272, 0.5253], ["O", "1a", 0.9999, 0.8081, 0.5264]], "relaxed_in": "r²SCAN+U (U = 2.7 eV on Mo)", "before_relaxation": {"source": "a calculated one from the Materials Project", "space_group": "P1", "cell": {"a": 3.906, "b": 11.372, "c": 15.032, "alpha": 93.65, "beta": 97.42, "gamma": 99.88}, "sites": [["Mo", "1a", 0, 0, 0], ["Mo", "1a", 0.0057, 0.7853, 0.7126], ["Mo", "1a", 0.0721, 0.8958, 0.2392], ["Mo", "1a", 0.131, 0.4247, 0.8456], ["Mo", "1a", 0.156, 0.8118, 0.4822], ["Mo", "1a", 0.2265, 0.3409, 0.093], ["Mo", "1a", 0.2712, 0.2278, 0.3296], ["Mo", "1a", 0.3571, 0.7599, 0.944], ["Mo", "1a", 0.3765, 0.1453, 0.5782], ["Mo", "1a", 0.4327, 0.6701, 0.1855], ["Mo", "1a", 0.5087, 0.5716, 0.4256], ["Mo", "1a", 0.567, 0.4756, 0.6698], ["Mo", "1a", 0.9371, 0.0944, 0.7548], ["O", "1a", 0.0261, 0.2612, 0.7942], ["O", "1a", 0.0375, 0.9465, 0.1217], ["O", "1a", 0.0401, 0.6208, 0.4409], ["O", "1a", 0.095, 0.4772, 0.7077], ["O", "1a", 0.1016, 0.1551, 0.0363], ["O", "1a", 0.1119, 0.8545, 0.3594], ["O", "1a", 0.1828, 0.0698, 0.2885], ["O", "1a", 0.1924, 0.7523, 0.6131], ["O", "1a", 0.1925, 0.393, 0.9607], ["O", "1a", 0.2458, 0.6101, 0.8915], ["O", "1a", 0.2569, 0.2867, 0.2185], ["O", "1a", 0.26, 0.9637, 0.532], ["O", "1a", 0.3188, 0.185, 0.4617], ["O", "1a", 0.3234, 0.8195, 0.8123], ["O", "1a", 0.3278, 0.5051, 0.1387], ["O", "1a", 0.399, 0.7194, 0.0654], ["O", "1a", 0.4084, 0.4167, 0.3899], ["O", "1a", 0.4085, 0.0953, 0.7181], ["O", "1a", 0.4692, 0.951, 0.9839], ["O", "1a", 0.4732, 0.3124, 0.6283], ["O", "1a", 0.4726, 0.6271, 0.3051], ["O", "1a", 0.5479, 0.8563, 0.2306], ["O", "1a", 0.5631, 0.5339, 0.5609], ["O", "1a", 0.6276, 0.761, 0.4768], ["O", "1a", 0.6296, 0.4431, 0.8122], ["O", "1a", 0.6909, 0.6571, 0.7281], ["O", "1a", 0.7163, 0.3299, 0.0865], ["O", "1a", 0.7958, 0.2398, 0.342], ["O", "1a", 0.8081, 0.915, 0.6965], ["O", "1a", 0.8745, 0.1284, 0.611], ["O", "1a", 0.8838, 0.8113, 0.9493], ["O", "1a", 0.943, 0.0392, 0.8648], ["O", "1a", 0.9588, 0.7134, 0.1939]]}}, "values": {"formation_energy_eV_per_atom": -1.917, "energy_above_hull_meV_per_atom": 45, "band_gap_eV": 0.53, "gap_is_direct": false, "least_direct_gap_eV": 0.58, "density_g_per_cm3": 4.77, "volume_Å3_per_atom": 13.44, "magnetic_order": "ferrimagnetic", "kind_of_order_is_decided_in_this_method": false, "net_moment_μB_per_formula_unit": 0.0, "dimensions_of_bonding": 3, "is_polar": true, "nearest_neighbours_Å": {"Mo–O": 1.71}, "neighbours": {"Mo1 and Mo7": "6 O at 1.79 to 2.22 Å [MoO₆ octahedron, uneven bonds, angles 73 to 107°]", "Mo2, Mo3, Mo5, Mo6, Mo10, Mo11, Mo16 to Mo20, Mo23, Mo24 and Mo26": "6 O at 1.71 to 2.28 Å [MoO₆ octahedron, uneven bonds, angles 71 to 108°]", "Mo4, Mo15 and Mo22": "6 O at 1.76 to 2.30 Å [MoO₆ octahedron, uneven bonds, angles 74 to 104°]", "Mo8 and Mo9": "6 O (5 at 1.74 to 1.97 and 1 at 2.35 to 2.39 Å) [MoO₆ octahedron, uneven bonds, angles 71 to 108°]", "Mo12": "6 O (1 at 1.71 and 5 at 1.92 to 2.25 Å) [MoO₆ octahedron, uneven bonds, angles 73 to 107°]", "Mo13 and Mo25": "4 O at 1.76 to 1.77 Å [MoO₄ tetrahedron, angles 107 to 114°]", "Mo14": "6 O (4 at 1.82 to 1.87 and 2 at 2.18 to 2.27 Å) [MoO₆ octahedron, uneven bonds, angles 81 to 98°]", "Mo21": "6 O at 1.85 to 2.05 Å [MoO₆ octahedron, uneven bonds, angles 79 to 101°]", "O1, O8, O22, O34 and O42": "3 Mo (2 at 1.87 to 2.03 and 1 at 2.25 to 2.39 Å, the nearest two 149 to 154° apart)", "O2, O5 to O7, O12, O13, O20, O23, O30, O31, O36 to O38, O41, O46 and O63": "2 Mo (1 at 1.71 to 1.79 and 1 at 2.06 to 2.30 Å) (168 to 179° apart)", "O3, O9, O10, O27, O33, O35, O43, O50, O53, O60 and O66": "3 Mo at 1.95 to 2.19 Å", "O4, O14, O17 to O19, O24 to O26, O39, O45, O48, O49, O51, O52, O57 to O59, O61 and O64": "2 Mo at 1.80 to 2.01 Å (168 to 179° apart)", "O11, O15, O28, O32, O44, O47, O62 and O65": "2 Mo (1 at 1.76 to 1.77 and 1 at 2.09 to 2.15 Å) (133 to 135° apart)", "O16 and O55": "3 Mo at 1.94 to 2.23 Å", "O21": "3 Mo (1 at 1.96, 1 at 1.98 and 1 at 2.22 Å, the nearest two 148° apart)", "O29, O54 and O56": "2 Mo (1 at 1.75 to 1.76 and 1 at 2.01 to 2.03 Å) (174 to 179° apart)", "O40": "3 Mo (1 at 1.97 and 2 at 2.05 Å)"}, "shortest_distances_of_other_pairs_Å": {"Mo–Mo": 3.16}, "lowest_mixture_of_other_formulas": [{"formula": "Mo9O26", "space_group": "P2/c", "share_of_atoms": 0.666, "formation_energy_eV_per_atom": -1.916, "structure_is_from": "the Materials Project"}, {"formula": "MoO2", "space_group": "P4_2/mnm", "share_of_atoms": 0.334, "formation_energy_eV_per_atom": -2.052, "structure_is_from": "the Materials Project"}], "energy_above_that_mixture_meV_per_atom": 45}, "notes_on_the_results": {"notes": ["The crystal's relaxation began in space group P1 with 46 atoms in the primitive cell, and didn't keep that symmetry.", "Through its 4 to 6 O, each Mo shares edges with 0 to 2 Mo, and corners with 4 to 6 Mo (Mo–O–Mo 133 to 179°).", "Started from a learned potential's guess instead, DFT relaxes the crystal into another form, which isn't clearly lower.", "No other structure of this formula was found to lie lower.", "The magnetic order is undecided, since the runs disagree on how the lowest states rank.", "Occupations of the d shells' natural orbitals, out of 1 for each spin, with U = 2.7 eV on Mo: Mo5, majority 0.91, 0.40, 0.39, 0.35, 0.34 and minority 0.37, 0.33, 0.31 × 2, 0.24; Mo18, majority 0.93, 0.45, 0.41, 0.38, 0.34 and minority 0.36, 0.33, 0.28, 0.26, 0.23; Mo25, majority 0.41 × 2, 0.39, 0.38 × 2 and minority 0.41, 0.40, 0.39, 0.38 × 2; Mo13, majority 0.42, 0.41, 0.39, 0.38 × 2 and minority 0.41, 0.39, 0.38 × 3. Other sites are left out.", "The electrons with a U may settle in several states, and this is the lowest that a search found in this cell. The orbitals with a U have less symmetry than the starting structure, and the atoms were free to follow.", "The band gap is indirect, from the zone-boundary point k = (0, 0.5, 0) to a point near k = (0.31, −0.09, 0.25). Both edges of the gap belong to the spin of the negative moments. The least direct gap within one spin lies at the zone-boundary point k = (0, 0.5, −0.5). Here k is in the reciprocal axes of the conventional cell.", "A U works against bonds between atoms of Mo or W, and favours moments in their place. In our tests the U stretched the Mo–Mo pairs of four halides 0.6 to 0.7 Å beyond their measured lengths, which r²SCAN alone missed by 0.2 to 0.3. It stretched two other crystals' by 0.2, and left several as they were. In this crystal, atoms of Mo or W have moments, and their polyhedra share edges or faces. Not all such neighbours really bond. But if these do, their moments, their couplings and the gap may be false, and a form with shorter bonds may be more stable. An oxide may also seem much more stable than it is: of 36 with such moments, the U lowered the energy above the hull in 28, and by over 100 meV per atom in 11."]}, "run_times": {"relaxation_and_ground_state": ["The learned potential PET-MAD, first guess at the structure, which DFT may not use (46 atoms): 33 s on 4 vCPUs (AMD EPYC).", "r²SCAN+U single point, 25 runs (46 atoms, spin-polarised): from 72 s (16 k-points) to 26 min (32 k-points, light settings) on 4 vCPUs, summing to 2.3 h.", "r²SCAN+U single point, 61 runs: from 17 s (46 atoms, 32 k-points, light settings) to 16 min (46 atoms, 156 k-points, spin-polarised) on 16 vCPUs, summing to 2.5 h.", "r²SCAN+U single point, 7 runs (spin-polarised): from 4 s (46 atoms, 16 k-points) to 11 s (92 atoms, 40 k-points) on one H100 GPU, summing to 54 s.", "r²SCAN+U search for the lowest filling of the orbitals, 2 runs (46 atoms, 6 k-points, spin-polarised, light settings): 35 to 38 min each on 4 vCPUs (Intel Xeon).", "r²SCAN+U search for the lowest filling of the orbitals, 2 runs (spin-polarised, light settings): 67 s (92 atoms, 4 k-points) and 4.8 min (46 atoms, 6 k-points) on 16 vCPUs (AMD EPYC).", "r²SCAN+U search for the lowest filling of the orbitals (92 atoms, 4 k-points, spin-polarised, light settings): 8 s on one H100 GPU.", "r²SCAN+U relaxation, 8 runs: from 13 s (46 atoms, 72 k-points, 11 steps) to 95 s (92 atoms, 40 k-points, spin-polarised, 22 steps) on one H100 GPU, summing to 7.4 min.", "r²SCAN+U relaxation, 11 runs (spin-polarised): from 4.5 min (46 atoms, 24 k-points, 25 steps) to 86 min (92 atoms, 40 k-points, 20 steps) on 16 vCPUs, summing to 5.0 h.", "r²SCAN+U relaxation (46 atoms, 156 k-points, spin-polarised, 17 steps): 14 min on 32 vCPUs (AMD EPYC).", "r²SCAN+U single point, 15 runs (spin-polarised, light settings): from 78 s to 16 min (both of those: 46 atoms, 32 k-points) on 16 vCPUs, summing to 1.9 h.", "r²SCAN+U single point, 9 runs (spin-polarised, light settings): from 14 s (46 atoms, 32 k-points) to 5.0 min (92 atoms, 24 k-points) on one H100 GPU, summing to 24 min.", "r²SCAN+U single point (92 atoms, 36 k-points, spin-polarised): 13 min on 32 vCPUs (AMD EPYC).", "r²SCAN+U single point, 3 runs (46 atoms, 32 k-points, spin-polarised, light settings): 9.2 to 21 min each on 4 vCPUs (Intel Xeon), summing to 47 min.", "r²SCAN+U single point, with its SCF unconverged, 4 runs (92 atoms, spin-polarised, light settings): from 13 min (16 k-points) to 46 min (24 k-points) on 16 vCPUs, summing to 1.8 h.", "r²SCAN+U single point, with its SCF unconverged, 3 runs (46 atoms, 32 k-points, spin-polarised, light settings): 28 to 43 min each on 4 vCPUs, summing to 1.7 h.", "r²SCAN+U relaxation, with its SCF unconverged, 2 runs (92 atoms, spin-polarised): 2.8 min (40 k-points) and 11 min (18 k-points, 17 steps) on one H100 GPU.", "r²SCAN+U relaxation, 2 runs (92 atoms, spin-polarised): 58 min (18 k-points, 30 steps) and 69 min (40 k-points, 20 steps) on one H100 GPU.", "r²SCAN+U single point with band energies, 2 runs (92 atoms, 36 k-points, spin-polarised): 9.2 min (bands at 90 k-points) and 16 min (bands at 112 k-points) on 16 vCPUs (AMD EPYC).", "r²SCAN+U single point with band energies (92 atoms, 36 k-points, bands at 15 k-points, spin-polarised): 10 s on one H100 GPU.", "Together these used 225 vCPU-hours and 2.9 h of an H100."]}}